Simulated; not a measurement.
{"formula": "CuMg30TiO32", "space_group": "P4/mmm", "property": "effective masses", "method": {"name": "r²SCAN+U without spin–orbit coupling or phonons, as the bare bands' conductivity masses, averaged over each edge's carriers at 300 K", "program": "The DFT code and BoltzTraP2 26.3.1"}, "notes": ["A carrier's mass is the harmonic mean over directions.", "The distance to the next band is the least at one k-point, among the states within 0.1 eV of the edge.", "A density-of-states mass is that of one band with both spins which would hold as many carriers.", "The moments are held in their order, which a real crystal may have lost at 300 K. Another order, even of nearly the same energy, can halve or double a heavy mass.", "Values are capped at 50 mₑ. A heavier mass is only rough, and the interpolation's noise can make it far too light.", "The calculated cell is nearly 32 copies of a smaller one. That folds the bands, so the next band can be the same one, brought from another wavevector.", "These masses can depend strongly on the U, and with the same U two codes differed by a quarter in one of our tests. Real carriers in such a crystal may hop as small polarons, which are left out.", "The remaining notes are on the crystal's structure and ground state.", "r²SCAN binds monovalent Cu in oxides too weakly against divalent Cu and the metal, by about 0.1 eV for each Cu atom in our test against measurement. So it makes Cu₂O unstable against CuO and Cu, though the real one is stable.", "r²SCAN+U can choose the wrong magnetic order, or give one to a crystal that really has none.", "A U can give moments to a compound with one d electron that really has none, as it does the metal SrVO₃, and VO₂, whose ions really pair."], "caution": "Some of these results are doubtful; see the notes after them.", "values": {"electron_mass_mₑ": 22, "electron_masses_by_direction_mₑ": {"in the ab plane": "over 50", "along c": 7.8}, "electron_density_of_states_mass_mₑ": 12, "effective_density_of_conduction_states_at_300_K_per_cm3": 1e+21, "distance_to_the_next_conduction_band_of_its_spin_eV": 0.0, "distance_to_the_conduction_bottom_of_the_other_spin_eV": 0.6, "hole_mass_mₑ": "over 50", "hole_masses_by_direction_mₑ": {"in the ab plane": "over 50", "along c": "over 50"}, "hole_density_of_states_mass_mₑ": 14, "effective_density_of_valence_states_at_300_K_per_cm3": 1.3e+21, "distance_to_the_next_valence_band_of_its_spin_eV": 0.21, "distance_to_the_valence_top_of_the_other_spin_eV": 0.01}, "structure": {"cell": {"a": 8.433, "c": 8.438}, "sites": [["Cu", "1a", 0, 0, 0], ["Mg", "1c", 0.5, 0.5, 0], ["Mg", "1d", 0.5, 0.5, 0.5], ["Mg", "2e", 0, 0.5, 0.5], ["Mg", "2f", 0, 0.5, 0], ["Mg", "4j", 0.2483, 0.2483, 0], ["Mg", "4k", 0.2514, 0.2514, 0.5], ["Mg", "8s", 0.2517, 0, 0.245], ["Mg", "8t", 0.2501, 0.5, 0.2489], ["Ti", "1b", 0, 0, 0.5], ["O", "2g", 0, 0, 0.2684], ["O", "2h", 0.5, 0.5, 0.2509], ["O", "4i", 0, 0.5, 0.2523], ["O", "4l", 0.2611, 0, 0], ["O", "4m", 0.2512, 0, 0.5], ["O", "4n", 0.2514, 0.5, 0], ["O", "4o", 0.2502, 0.5, 0.5], ["O", "8r", 0.2491, 0.2491, 0.2503]], "relaxed_in": "r²SCAN+U (U = 1.4 eV on Ti)", "starting_structure": "a calculated one from the Materials Project"}, "ground_state": {"method": "r²SCAN+U", "program": "dft", "energy_above_hull_meV_per_atom": 46, "magnetic_order": "ferromagnetic", "kind_of_order_is_decided_in_this_method": false}, "notes_on_the_results": {"notes": ["Electrons: 210 mₑ in the ab plane and 7.80 along c, with a harmonic mean of 21.8. Their density-of-states mass, that of one band with both spins which would hold as many carriers as all their valleys do, is 11.9 mₑ. Two bands of one spin meet at the edge, to within 5 meV. The other spin's edge lies about 0.60 eV higher.", "Holes: 62 mₑ in the ab plane and over 17000 along c, with a harmonic mean of 93. Their density-of-states mass, that of one band with both spins which would hold as many carriers as all their valleys do, is 14.2 mₑ. At the edge's own wavevector, the next band of its spin lies 0.23 eV lower. Among the states within 0.1 eV of the edge, that vertical distance falls to about 0.21 eV. The other spin's edge lies about 0.01 eV lower.", "The gap of these bands, 1.48 eV, is well under HSE06's, 3.26, but HSE06 can overstate the gaps of such compounds, so either may be the nearer.", "The remaining notes are on the crystal's structure and ground state.", "The magnetic order is undecided, since the lowest states are too close to rank with confidence. The spins lie 8.4 Å or more apart and hardly couple, so they would be paramagnetic at all but the lowest temperatures."], "on_the_method": {"known_error": "We have no test on magnets or on bands as narrow as its electrons' and holes', whose masses depend strongly on the functional and the U, and whose real carriers often hop as small polarons."}}, "run_times": {"this_property": ["r²SCAN+U single point with band energies, 5 runs (64 atoms, 96 k-points, spin-polarised): from 48 s (bands at 2 k-points) to 7.5 min (bands at 320 k-points) on 16 vCPUs, summing to 19 min.", "BoltzTraP2, band interpolation and Boltzmann transport (64 atoms, 6 bands, 97 irreducible k-points): 3 s on 4 vCPUs (AMD EPYC).", "Together these used 5.0 vCPU-hours."]}}